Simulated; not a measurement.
{"material": "Nb on BP(110)", "family": "semiconductors under one contact", "design": {"semiconductor": "BP", "face": "(110)", "contact": "Nb"}, "name": "Nb on BP(110)", "semiconductor": "BP", "semiconductor_face": "(110)", "contact": "Nb", "contact_structure": "bcc", "contact_space_group": "Im-3m", "spin": "none, so any magnetic order is left out", "terminating_element": null, "segregated_element": null, "method": "Periodic cells of alternating semiconductor and contact, each with two interfaces and its own orientation of the contact, which takes the strain. The learned potential PET-MAD chose each cell's endings and arrangement. Our DFT code then relaxed all but the semiconductor's middle in r²SCAN (PAW, 480 eV). A barrier joins r²SCAN's Fermi level to the bulk's HSE06 band edges through the electrostatic potential in that middle, with spin–orbit coupling in the valence edge. It and the interface energy are means of the cell's two interfaces. The interface energy is against the bulk semiconductor and the strained contact, whose strain energy is the learned potential's, at the chemical potentials given, which are in the middle of any range that is left free, and against the pure element for any added atoms. That with no reservoir has each cell at the potentials that favour it least, of those that the two crystals allow. A relaxation has settled once its forces are under 0.12 eV/Å and the next step promises under 0.03 eV, or once they are under 0.35 eV/Å and two steps have gained under 0.03 eV.", "check_against_measurements": {"summary": "The calculated electron barriers were compared with 84 published values, for cleanly laid metals and a few silicides on 16 semiconductors, and their difference between two semiconductors under one contact was 0.42 eV off (root mean square), or 0.38 eV without two partly finished cases. Diamond, SiC, GaN and ZnO were then set aside, as their barriers had been 0.6 to 1.2 eV off in separate checks of changing the contact, and on the other eleven it was 0.30 eV off, against 0.58 eV for predicting none, with barriers that were 0.16 eV too low on average, and nearly 0.4 eV on ZnS, ZnTe and CdTe. The difference between two contacts on one III–V crystal was worse than predicting none, and so was that between two nitrides or other such compounds on Si or Ge. On Ge, counting a later comparison, six of the seven contacts that were calculated under 0.35 eV measure 0.49 to 0.60. The ordered alloys, InAs, GaSb, AlSb, AlP, BP, BAs, BeTe, CdSe, the polar faces of CdS, compound contacts on any of these but Si and Ge, hole barriers, interface energies and the effect of changing the face are unchecked.", "properties": {"electron barrier": {"bar": "missed, with an error in a change of 0.42 eV, against a bar of 0.40 and 1.50 for predicting no change, once two partly finished cases are counted", "least_change_taken_as_resolved": "0.45 eV"}}, "failed": {"a barrier's change between two contacts on one III–V crystal": "an error in a change of 0.22 eV, against a bar of 0.40 and 0.17 for predicting no change", "a barrier's change between two nitrides or other such compounds on Si or Ge": "an error in a change of 0.36 eV, against a bar of 0.40 and 0.26 for predicting no change"}}, "notes": ["with one cell, the barrier is that of the arrangement found, and another search could give a different one", "every interface is clean and at 0 K; the search lets the outer 3 to 4 Å of each crystal mix, which for a reactive metal can take up most or all of the contact, as that may be only 11 Å thick", "the search is short and can miss the lowest arrangement, and the barriers have no image lowering or band bending", "the k-mesh is shifted to leave out the zone's centre, so states at a band's very edge aren't sampled; a negative barrier means that the Fermi level lies in the band, and its size is rough", "VASP supplied the band edges' small steps from the k-mesh to the true extrema, and the spin–orbit shift"], "electron_barrier_eV": 1.0, "hole_barrier_eV": 0.95, "hse06_band_gap_eV": 1.95, "interface_energy_J_per_m2": 0.44, "interface_energy_with_no_reservoir_J_per_m2": 0.44, "values_are": "means over the cells", "cells_without_a_result": 0, "barrier_standard_error_eV": 0.14, "barrier_standard_error_is": "from the 0.14 eV by which such a contact's cells usually scatter", "chemical_potentials_against_the_elements_eV": {"B": -0.48, "P": -0.48, "Nb": 0.0}, "cells": [{"contact_face": "(110)", "contact_strains_percent": [-3.0, -3.0], "area_angstrom2": 29.0, "formula": "B24Nb24P24", "electron_barrier_eV": 1.0, "hole_barrier_eV": 0.95, "interface_energy_J_per_m2": 0.44, "k_mesh": [6, 6, 1], "largest_force_eV_per_angstrom": 0.082, "relaxation_settled": true, "thickest_mixed_layer_angstrom": 0.0, "contact_atoms": 24, "contact_atoms_over_3.6_angstrom_from_the_semiconductors": 16, "structure_from_the_learned_potential": {"lattice_angstrom": [[3.205, 4.532, 0.0], [-3.205, 4.532, 0.0], [1.594, 0.015, 33.937]], "species": ["Nb", "Nb", "Nb", "Nb", "Nb", "Nb", "Nb", "Nb", "P", "P", "B", "B", "P", "P", "B", "B", "B", "P", "B", "P", "B", "P", "B", "P", "B", "P", "B", "P", "B", "P", "B", "P", "B", "P", "B", "P", "B", "P", "B", "P", "B", "P", "B", "P", "B", "P", "B", "P", "B", "B", "P", "P", "B", "B", "P", "P", "Nb", "Nb", "Nb", "Nb", "Nb", "Nb", "Nb", "Nb", "Nb", "Nb", "Nb", "Nb", "Nb", "Nb", "Nb", "Nb"], "cartesian_positions_angstrom": [[0.01, 3.402, -13.287], [0.01, 7.934, -13.287], [1.612, 5.674, -13.205], [-1.592, 5.674, -13.205], [1.61, 3.395, -10.89], [-1.594, 3.395, -10.89], [0.01, 5.664, -10.656], [0.01, 1.132, -10.656], [0.01, 7.975, -8.87], [0.01, 3.443, -8.87], [-1.592, 6.744, -8.847], [1.613, 6.744, -8.847], [-1.595, 5.671, -7.226], [1.609, 5.67, -7.228], [0.007, 0.012, -7.197], [0.007, 4.543, -7.198], [1.607, 2.27, -5.609], [0.006, 7.931, -5.607], [-1.597, 2.268, -5.61], [0.005, 3.4, -5.608], [0.0, 0.0, -4.006], [-1.602, 5.665, -4.006], [0.0, 4.532, -4.006], [1.602, 5.665, -4.006], [1.602, 2.266, -2.403], [0.0, 7.931, -2.403], [1.602, 6.798, -2.403], [0.0, 3.399, -2.403], [3.205, 4.532, -0.801], [-1.602, 5.665, -0.801], [0.0, 4.532, -0.801], [1.602, 5.665, -0.801], [1.602, 2.266, 0.801], [0.0, 7.931, 0.801], [-1.602, 2.266, 0.801], [0.0, 3.399, 0.801], [0.0, 0.0, 2.403], [-1.602, 5.665, 2.403], [0.0, 4.532, 2.403], [1.602, 5.665, 2.403], [1.602, 2.266, 4.006], [0.0, 7.931, 4.006], [1.602, 6.798, 4.006], [0.0, 3.399, 4.006], [-0.0, 0.001, 5.61], [-1.603, 5.664, 5.608], [-0.001, 4.534, 5.61], [1.602, 5.663, 5.606], [-1.604, 2.273, 7.198], [1.6, 2.275, 7.199], [-0.001, 7.933, 7.228], [-0.002, 3.402, 7.228], [-0.004, 9.006, 8.849], [-0.003, 4.474, 8.849], [1.598, 5.702, 8.871], [-1.606, 5.702, 8.87], [1.597, 3.396, 10.66], [-1.607, 3.396, 10.66], [-0.006, 1.129, 10.892], [-0.006, 5.661, 10.892], [-0.007, 7.947, 13.216], [-0.007, 3.415, 13.216], [1.595, 5.675, 13.296], [-1.609, 5.675, 13.296], [-1.609, 3.413, 15.742], [-0.006, 5.679, 15.722], [-0.006, 1.147, 15.722], [1.596, 3.413, 15.742], [-0.003, 7.947, 18.225], [-1.605, 5.682, 18.205], [1.6, 5.682, 18.205], [-0.003, 3.415, 18.225]]}, "structure_relaxed_in_r2scan": {"lattice_angstrom": [[3.205, 4.532, 0.0], [-3.205, 4.532, 0.0], [1.591, 0.0, 33.797]], "species": ["Nb", "Nb", "Nb", "Nb", "Nb", "Nb", "Nb", "Nb", "P", "P", "B", "B", "P", "P", "B", "B", "B", "P", "B", "P", "B", "P", "B", "P", "B", "P", "B", "P", "B", "P", "B", "P", "B", "P", "B", "P", "B", "P", "B", "P", "B", "P", "B", "P", "B", "P", "B", "P", "B", "B", "P", "P", "B", "B", "P", "P", "Nb", "Nb", "Nb", "Nb", "Nb", "Nb", "Nb", "Nb", "Nb", "Nb", "Nb", "Nb", "Nb", "Nb", "Nb", "Nb"], "cartesian_positions_angstrom": [[0.004, 3.424, -13.263], [0.004, 7.956, -13.263], [1.606, 5.682, -13.179], [-1.598, 5.682, -13.179], [1.605, 3.395, -10.867], [-1.6, 3.395, -10.867], [0.002, 5.652, -10.664], [0.002, 1.12, -10.664], [0.002, 7.969, -8.846], [0.002, 3.437, -8.846], [-1.601, 6.734, -8.844], [1.604, 6.734, -8.844], [-1.601, 5.666, -7.229], [1.603, 5.666, -7.229], [0.001, 0.01, -7.202], [0.001, 4.542, -7.202], [1.603, 2.265, -5.613], [0.0, 7.929, -5.608], [-1.602, 2.266, -5.612], [0.001, 3.397, -5.609], [0.0, 0.0, -4.006], [-1.602, 5.665, -4.006], [0.0, 4.532, -4.006], [1.602, 5.665, -4.006], [1.602, 2.266, -2.403], [0.0, 7.931, -2.403], [1.602, 6.798, -2.403], [0.0, 3.399, -2.403], [3.205, 4.532, -0.801], [-1.602, 5.665, -0.801], [0.0, 4.532, -0.801], [1.602, 5.665, -0.801], [1.602, 2.266, 0.801], [0.0, 7.931, 0.801], [-1.602, 2.266, 0.801], [0.0, 3.399, 0.801], [0.0, 0.0, 2.403], [-1.602, 5.665, 2.403], [0.0, 4.532, 2.403], [1.602, 5.665, 2.403], [1.602, 2.266, 4.006], [0.0, 7.931, 4.006], [1.602, 6.798, 4.006], [0.0, 3.399, 4.006], [-0.001, -0.001, 5.614], [-1.603, 5.662, 5.61], [-0.0, 4.531, 5.614], [1.602, 5.663, 5.61], [-1.604, 2.275, 7.205], [1.601, 2.275, 7.205], [-0.001, 7.932, 7.232], [-0.001, 3.4, 7.232], [-0.002, 8.998, 8.85], [-0.002, 4.466, 8.85], [1.6, 5.703, 8.85], [-1.604, 5.703, 8.85], [1.6, 3.386, 10.668], [-1.605, 3.386, 10.668], [-0.002, 1.13, 10.872], [-0.002, 5.662, 10.872], [-0.003, 7.947, 13.182], [-0.003, 3.415, 13.182], [1.599, 5.689, 13.267], [-1.606, 5.689, 13.267], [-1.607, 3.418, 15.683], [-0.004, 5.69, 15.664], [-0.004, 1.158, 15.664], [1.598, 3.418, 15.683], [-0.006, 7.956, 18.132], [-1.608, 5.685, 18.113], [1.597, 5.685, 18.113], [-0.006, 3.424, 18.132]]}}], "run_times": ["structure search with the learned potential PET-MAD, 2 runs (72 to 108 atoms): 431 to 565 s each on 16 vCPUs (AMD EPYC).", "r²SCAN relaxation in our DFT code (72 atoms): 74 s on 16 vCPUs (AMD EPYC).", "r²SCAN single point in our DFT code (72 atoms): 125 s on 16 vCPUs (AMD EPYC)."]}